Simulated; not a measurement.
{"property": "adsorption energy", "adsorbate": "HfCp2Me2", "adsorbate_name": "bis(cyclopentadienyl)dimethylhafnium", "adsorbate_formula": "C12H16Hf", "surface": "W(110), with half a layer of O in threefold hollows (2×1)", "series": ["Adsorption of compounds of Hf on W(110), with half a layer of O in threefold hollows (2×1), changing the ligands", "Adsorption of HfCp2Me2 on metals with adsorbed O, changing the metal, with its usual cover of O"], "definition": "The energy of the slab with one adsorbate, less those of the relaxed clean slab and the free adsorbate, so that a negative one means binding. It has no zero-point, thermal or spin–orbit term.", "method": "Plane-wave PAW DFT, with a dipole correction and Gaussian smearing of 0.2 eV, extrapolated to none. r²SCAN+rVV10 relaxed the slabs at a cutoff of 570 eV with a Γ-centred 3×3 mesh. rev-vdW-DF2 and vdW-DF2 each relaxed the lowest structure and its references again, with no search of its own (so a looser form may be lower in it) and with the slab scaled to its own lattice, at 510 eV (570 for vdW-DF2). The free adsorbate is in a box, at Γ with 0.01 eV of smearing, relaxed from a conformer that the learned potential OrbMol chose. The DFT code's cutoffs are the middle of a smooth edge, and its single points have its search for lower electronic states. The slab's runs have no spin.", "slab": "The slab was cut from the bulk crystal, with 4 atomic layers. The lowest 2 are held at the bulk's places. Its cell has 64 W and 8 O, and one adsorbate on one side, which is 0.88 per nm².", "search": "The learned potential PET-MAD with D3 and another learned potential proposed poses from 240 starts and 48 further moves. DFT took a few steps in 16 trials, and went on to relax 7. The search was for the whole molecule, and didn't look for its reactions, whose products may lie much lower. A further search with PET-MAD, from 80 more starts, let the molecule's ligands slip on its metal, and DFT's trials include its best whole poses. Starts were put in contact, so a barrier may lie between the gas and a structure here.", "known_errors": "This sort of face wasn't checked against measurements. On others r²SCAN+rVV10 mostly bound small adsorbates too strongly, with mean errors of 23% for atoms, radicals and CO on bare metals, 31% for other molecules there and 41% on bare conducting compounds. Against the RPA on its own structures, on Cu, Ru, Mo and TiN, r²SCAN+rVV10 bound molecules more strongly by 0.42 eV on average (44%, in 38 cases), and atoms and radicals by 0.45 eV (12%, in 17). rev-vdW-DF2 did so by 21% and 13%. In 70 random cases, two searches that were at least as thorough as this one differed by over 0.05 eV in five (by up to 1.2 eV, or about 50%), and in a sixth only one of them found a minimum with the molecule whole. So a lower structure is missed in a few per cent or more. In 25 cases, 1.3 to 2 times the area moved the energy by 0.02 eV on average (1%), and 0.19 at most. On ten metallic faces two more held layers moved CO's and O's energies by 0.06 eV on average (2%), and by 0.13 at most.", "adsorption_energy_eV": {"r²SCAN+rVV10": -1.35, "rev-vdW-DF2": -1.12, "vdW-DF2": -0.57}, "agreement": "The 3 functionals agree on the sign. They span 0.78 eV, or 58% of r²SCAN+rVV10's value.", "lower_product_from_another_start": {"about": "So in r²SCAN+rVV10 the whole adsorbate is at best metastable. The barrier to this wasn't calculated and may be high, and other products may lie lower.", "binding": "It is split into C11H13Hf (bonded to the surface's O) and CH3 (bonded to the surface's W). Within the adsorbate 1 Hf–C bond opened.", "energy_from_the_same_zero_eV": {"r²SCAN+rVV10": -2.17, "rev-vdW-DF2": -1.86, "vdW-DF2": -1.34}}, "log10_of_the_desorption_rate_per_s": {"about": "Only an estimate, which takes the binding energy for the barrier. Its prefactor of 1e16 per second is assumed, and could be off by two or three powers of ten. Each 0.1 eV of error in the energy is about another, and r²SCAN+rVV10 mostly binds too strongly, so the true rate is probably higher, and may lie outside the range. A reaction may come first.", "150 °C": {"r²SCAN+rVV10": 0, "range_over_the_functionals": [0, 9]}, "300 °C": {"r²SCAN+rVV10": 4, "range_over_the_functionals": [4, 11]}}, "in_r²SCAN+rVV10": {"geometry": {"about": "A bond here is a distance within 0.4 Å of the sum of two covalent radii, or 0.3 Å with H.", "binding": "1 of its C is bonded to 2 W of the surface.", "bonds_to_the_surface": {"adsorbate C (which had bonds to 3 H and 1 Hf) to surface W (which had 1 O among its neighbours)": {"ang": [2.31], "bond_index_ICOBI": [0.4]}, "adsorbate C (which had bonds to 3 H and 1 Hf) to surface W (which had 2 O among its neighbours)": {"ang": [2.6], "bond_index_ICOBI": [0.15]}}, "height_of_its_lowest_C_over_the_outermost_O_ang": 0.91, "its_most_changed_bonds_free_and_adsorbed_ang": {"Hf–C": [[2.242, 2.402], [2.525, 2.453], [2.534, 2.489], [2.496, 2.457]], "C–H": [[1.095, 1.112], [1.078, 1.082], [1.095, 1.099], [1.079, 1.082]]}, "largest_move_in_the_slab_but_for_H_ang": {"W": 0.09}, "shortest_distance_to_its_periodic_images_ang": 5.18}, "parts_of_the_energy_eV": {"straining_the_slab": 0.15, "straining_the_adsorbate": 1.42, "between_its_periodic_images_without_the_slab": -0.01, "joining_the_two_in_those_shapes": -2.91}, "rVV10's_term_within_the_whole_eV": -0.8, "bader_charges_e": {"net_on_the_adsorbate's_atoms": 0.24, "at_its_closest_bonds_before_and_after": {"surface W (which had 1 O among its neighbours)": [0.38, 0.57], "adsorbate C (which had bonds to 3 H and 1 Hf)": [-0.46, -0.58], "surface W (which had 2 O among its neighbours)": [0.64, 0.7]}}, "dipole_of_the_free_adsorbate_debye": 1.79, "work_function_clean_and_covered_eV": [5.13, 3.13], "d_band_centre_of_the_clean_site_from_the_fermi_level_eV": {"W": -0.18}, "other_relaxed_structures": [{"binding": "1 of its C is bonded to 2 W of the surface.", "closest_bonds": ["adsorbate C (which had bonds to 3 H and 1 Hf) to surface W (which had 1 O among its neighbours), 2.33 Å", "adsorbate C (which had bonds to 3 H and 1 Hf) to surface W (which had 2 O among its neighbours), 2.65 Å"], "energy_from_the_same_zero_eV": -1.28}, {"binding": "No atom of it is within bonding distance of the surface, and it has no ordinary hydrogen bond.", "energy_from_the_same_zero_eV": -0.9}], "structure": {"about": "In Å, from the slab's nearest atom, with z along the outward normal.", "cell_ang": [[10.951, 0.0, 0.0], [-3.65, 10.325, 0.0], [0.0, 0.0, 29.0]], "adsorbate": ["Hf 2.90 -0.55 3.31", "C 4.54 -0.32 5.11", "C 5.03 -1.36 4.28", "C 5.40 -0.78 3.04", "C 5.13 0.61 3.10", "C 4.62 0.90 4.39", "H 4.21 -0.42 6.13", "H 5.13 -2.40 4.54", "H 5.79 -1.31 2.18", "H 5.28 1.31 2.30", "H 4.31 1.87 4.74", "C 2.12 -2.65 4.37", "C 1.57 -1.56 5.11", "C 0.63 -0.91 4.28", "C 0.61 -1.58 3.03", "C 1.53 -2.65 3.09", "H 2.86 -3.36 4.73", "H 1.80 -1.31 6.13", "H 0.04 -0.05 4.54", "H 0.02 -1.30 2.17", "H 1.73 -3.35 2.29", "C 2.98 -0.64 0.91", "H 3.47 0.30 1.19", "H 1.90 -0.65 1.08", "H 3.49 -1.55 1.29", "C 1.96 1.48 3.18", "H 1.69 1.93 4.14", "H 1.04 1.42 2.59", "H 2.63 2.19 2.67"], "nearest_atoms_of_the_slab": ["O 0.00 0.00 0.00", "W 1.42 -0.92 -1.16", "W 4.03 -0.87 -1.14", "O 5.55 0.02 0.01", "O 0.92 -2.62 -0.01", "O 6.40 -2.58 0.00", "O 4.58 2.56 -0.01", "W 3.13 1.80 -1.26", "O 1.83 -5.17 -0.02", "W 2.32 -3.53 -1.18", "W 4.95 -3.40 -1.22", "O -0.91 2.58 -0.02", "W 0.50 1.65 -1.17", "W 6.89 -0.93 -1.18", "W 5.98 1.64 -1.18", "W -1.43 -0.81 -1.23"]}}, "as_the_other_functionals_relaxed_it": {"rev-vdW-DF2": {"lattice_longer_by_percent": 0.3, "bond_from_its_C_to_W_ang": 2.33}, "vdW-DF2": {"lattice_longer_by_percent": 2.7, "binding": "1 of its C is bonded to 1 W of the surface.", "bond_from_its_C_to_W_ang": 2.44}}, "orbital_levels_from_the_vacuum_eV": {"about": "An empty level within 1.2 eV of the vacuum is left out.", "r²SCAN+rVV10": {"free_adsorbate": {"highest_filled": -5.95, "lowest_empty": -1.53}}}, "runs_below": "They are those on the slab with its adsorbate, and any that ran out of memory. The references' had like inputs, and are left out with their warnings. The first steps were stopped after six on purpose, which the DFT code can call a failure.", "run_times": ["relaxations with a learned potential, and not DFT (101 atoms): 35 s on one shared H100.", "search for poses with the learned potential PET-MAD-S 1.6.0 and D3, 2 runs (101 atoms): 1,367 to 1,414 s each on 16 vCPUs (AMD EPYC).", "r²SCAN+rVV10 first steps from several poses in the DFT code, 5 runs (101 atoms): 1,496 to 6,474 s each on 8 vCPUs (AMD EPYC, Intel Xeon).", "r²SCAN+rVV10 relaxation, 8 runs (101 atoms): 1,131 to 5,418 s each on 8 vCPUs (Intel Xeon).", "r²SCAN+rVV10 single point, 4 runs (101 atoms): 284 to 1,385 s each on 16 vCPUs (AMD EPYC, Intel Xeon).", "run in the DFT code that needed more memory, 3 runs: 113 to 581 s each on 8 vCPUs (AMD EPYC, Intel Xeon).", "rev-vdW-DF2 relaxation, 2 runs (101 atoms): 448 to 1,006 s each on 8 vCPUs (AMD EPYC).", "rev-vdW-DF2 single point, 2 runs (101 atoms): 92 to 118 s each on 16 vCPUs (AMD EPYC, Intel Xeon).", "vdW-DF2 relaxation, 2 runs (101 atoms): 1,509 to 1,573 s each on 16 vCPUs (Intel Xeon).", "vdW-DF2 single point, 2 runs (101 atoms): 151 to 223 s each on 16 vCPUs (Intel Xeon)."]}